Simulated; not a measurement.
{"formula": "TiAl", "space_group": "P4/mmm", "property": "Raman spectrum", "method": {"name": "harmonic modes at Γ, from force constants by displacements in r²SCAN", "program": "The DFT code, with our own scripts for the modes and their symmetries", "known_error": "In our tests on 8 metals, half of 23 measured Raman lines were met within 2.1%, but three were 13 to 15% off."}, "notes": ["Scattering by magnons is left out.", "The k-points can move a metal's low modes far: in our tests a denser mesh raised one by half in one metal, and made a large imaginary one real in another."], "caution": "The crystal's structure or ground state is in some doubt; see the notes after the results.", "values": {"lines_allowed_by_symmetry": 0, "strongest_line_cm-1": null, "strongest_line_percent_of_area": null, "strongest_line_efficiency_1e-9_per_cm_per_sr": 0, "total_efficiency_1e-9_per_cm_per_sr": 0, "lines": [], "optical_modes_by_where_symmetry_allows_them": {"infrared": "A2u + Eu"}}, "structure": {"cell": {"a": 2.81, "c": 4.075}, "sites": [["Ti", "1a", 0, 0, 0], ["Al", "1d", 0.5, 0.5, 0.5]], "relaxed_in": "r²SCAN", "starting_structure": "a calculated one from the Materials Project"}, "ground_state": {"method": "r²SCAN", "program": "dft", "energy_above_hull_meV_per_atom": 0, "magnetic_order": "antiferromagnetic", "kind_of_order_is_decided_in_this_method": false}, "notes_on_the_results": {"notes": ["There is no first-order Raman line. Weaker scattering by pairs of phonons isn't calculated.", "A separate calculation of its harmonic spectrum, by frozen waves, found no imaginary mode at its own wavevectors.", "The remaining notes are on the crystal's structure and ground state.", "The magnetic order is undecided, since the lowest states are too close to rank with confidence. Only some starts reach its moments, and DFT often gives such a metal moments that the real one lacks, so this one's may not be real."]}, "run_times": {"this_property": ["r²SCAN finite-difference Γ-point phonons with their ground state (4 atoms, 3,200 k-points, spin-polarised): 1.7 min on 16 vCPUs (AMD EPYC)."]}}